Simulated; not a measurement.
{"formula": "Y2Si4CN6", "space_group": "P2_1/c", "property": "spin–orbit splittings at the band edges", "method": {"name": "r²SCAN with spin–orbit coupling", "program": "dft", "known_error": "In our tests on 11 semiconductors with no atom heavier than tellurium, r²SCAN's split-off energies were typically 5% under the measured ones (in Carrier and Wei, arXiv:cond-mat/0403409), while its gaps are usually too narrow, and its spin splittings have had only one test against measurement (Sakano et al., arXiv:1205.3005)."}, "notes": ["The bands, and so the gap, were made self-consistent with spin–orbit coupling, with no atom moved.", "The crystal has an inversion, which with time reversal keeps every level twofold, so no band's spins are split.", "Coordinates of k are in the reciprocal axes of the conventional cell.", "The remaining notes are on the crystal's structure and ground state.", "The gap in r²SCAN is typically 20 to 30% too narrow, by our tests."], "structure": {"cell": {"a": 5.921, "b": 9.922, "c": 11.882, "beta": 119.63}, "sites": [["Y", "4e", 0.1562, 0.0875, 0.4185], ["Y", "4e", 0.1703, 0.066, 0.9053], ["Si", "4e", 0.1772, 0.2276, 0.659], ["Si", "4e", 0.2993, 0.706, 0.8238], ["Si", "4e", 0.3362, 0.7119, 0.5792], ["Si", "4e", 0.495, 0.5205, 0.2496], ["C", "4e", 0.4762, 0.7085, 0.2466], ["N", "4e", 0.0037, 0.2097, 0.0018], ["N", "4e", 0.0184, 0.2378, 0.2455], ["N", "4e", 0.2015, 0.054, 0.6371], ["N", "4e", 0.2603, 0.5361, 0.7788], ["N", "4e", 0.4405, 0.5441, 0.6016], ["N", "4e", 0.4614, 0.7155, 0.9901]], "relaxed_in": "r²SCAN", "starting_structure": "a calculated one from the Materials Project"}, "values": {"r²SCAN_gap_without_the_coupling_eV": 3.58, "r²SCAN_gap_with_the_coupling_eV": 3.58, "valence_top_at": "near k = (0.5, 0.08, 0)", "conduction_bottom_at": "Γ", "valence_spin_splitting_meV": 0, "valence_spin_splitting_coefficient_α_eV_Å": 0, "conduction_spin_splitting_meV": 0, "conduction_spin_splitting_coefficient_α_eV_Å": 0}, "ground_state": {"method": "r²SCAN", "program": "dft", "energy_above_hull_meV_per_atom": 0, "magnetic_order": "none"}, "notes_on_the_results": {"notes": ["Without the coupling, neither edge is a threefold level that lies clear of the other bands, so no split-off energy is given."]}, "run_times": {"this_property": ["r²SCAN+SOC single point with band energies (52 atoms, 16 k-points, with a search for the band edges over many further k-points): 52 s on 16 vCPUs (AMD EPYC)."]}}